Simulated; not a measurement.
{"formula": "Ga(IO3)3", "space_group": "P6_3", "property": "point defect", "of": {"defect": "Ga vacancy"}, "method": {"name": "r²SCAN supercell at one k-point, searched from several starting structures in PBEsol, corrected for its size, and set against HSE06's band edges", "program": "VASP 6.6.1, with our DFT code for the band edges and the permittivity, and pydefect 0.10.1 for the correction"}, "notes": ["Charges from +3 to −3 were calculated, in a supercell of 78 atoms whose images lie 10.6 Å apart. There, at one mean-value k-point, away from Γ, VASP relaxed 51 defect structures with PBEsol, and then, with r²SCAN, the best at each charge that the defect held. A relaxation stops, often at its first step in the second functional, once it is predicted to gain under 4 meV more in the first or 8 meV in the second, and that gain is counted. One that runs out of steps may have up to 50 meV left. The size correction (after Kumagai and Oba) uses a static permittivity of 6.7 to 8.8 by axis.", "The remaining notes are on the crystal's structure and ground state.", "The gap in r²SCAN is typically 20 to 30% too narrow, by our tests."], "caution": "Some of these results are doubtful; see the notes after them.", "values": {"host_band_gap_eV": 4.91, "stable_charges": [1, 0, -3], "further_charges_may_be_stable": true, "transition_levels": [{"charges": "+1/0", "above_valence_band_eV": 2.11, "below_conduction_band_eV": 2.8}, {"charges": "0/-3", "above_valence_band_eV": 2.56, "below_conduction_band_eV": 2.35}], "formation_energy_with_fermi_level_at_valence_band_top_eV": {"+3": 0.79, "+2": 0.83, "+1": 0.56, "0": 2.67, "-1": 5.28, "-3": 10.34}, "formation_energy_with_fermi_level_in_mid_gap_eV": 2.67, "growth_for_these_energies": {"chemical_potentials_from_elements_at_0_K_eV": {"Ga": -5.22}, "in_equilibrium_with": ["solid Ga₂O₃ from the Materials Project"]}, "unpaired_electrons": {"+1": 2, "0": 1, "-3": 0}}, "structure": {"cell": {"a": 9.128, "c": 5.308}, "sites": [["Ga", "2b", "1/3", "2/3", 0], ["I", "6c", 0.0226, 0.3364, 0.642], ["O", "6c", 0.0482, 0.2207, 0.8928], ["O", "6c", 0.127, 0.5498, 0.7894], ["O", "6c", 0.1915, 0.7128, 0.2283]], "relaxed_in": "r²SCAN", "starting_structure": "a measured one from the Crystallography Open Database"}, "ground_state": {"method": "r²SCAN", "program": "our DFT code", "energy_above_hull_meV_per_atom": 0, "magnetic_order": "none"}, "notes_on_the_results": {"notes": ["Aligned by the mean electrostatic potential, HSE06's valence-band top lies 0.66 eV below r²SCAN's, and its conduction-band bottom 0.31 eV above r²SCAN's, whose gap is 3.93 eV with the supercell's settings. These values leave out spin–orbit coupling, which narrows the ground state's gap by 0.06 eV. Unless it is said below, a deep level stays put while those edges move, so its depth changes by that edge's shift.", "The level (0/−3) takes more than one electron at once, but there the charge −1 lies 0.05 eV higher and −2 lies 0.01 eV higher with its hole self-trapped (and its self-interaction taken out), so near that a negative U isn't shown.", "At a charge of −3, its 6 nearest O (at first 1.97 Å away) move by 0.1 to 0.6 Å outwards. At a charge of 0, with one unpaired electron and 95% of the atoms' spin on two O, one O atom nearby moves 2.5 Å, into the empty site, and then has 1 O at 1.31 Å, while 2 other O atoms move 1.3 to 2.0 Å. At a charge of +1, with two unpaired electrons and 96% of the atoms' spin on two O, one O atom nearby moves 2.1 Å, into the empty site, and then has 1 O at 1.24 Å, while 2 other O atoms move 1.1 to 2.0 Å.", "At a charge of −1 it or the atoms near it can rearrange, but the best such structure that was found misses being stable by 0.05 eV where it comes nearest: one O atom nearby moves 1.6 Å, and then has 1 O at 1.43 Å, while 3 other O atoms move 0.8 to 1.1 Å.", "By these energies the crystal can't form from I₂ and O₂ at 1000 K and 1 bar (−1.06 eV for I and −1.10 eV for O), so the growth that needs the least of those gases is taken, whether or not it is the best.", "The following capture's numbers are only for information, and aren't settled, since one of its two states is never stable. At a charge of −2 the defect can capture an electron from the conduction-band bottom, which frees 2.35 eV. The atoms then move, by 5.7 amu^½ Å in mass-weighted distance, and give 0.99 eV to phonons, so the emission peaks at 1.37 eV. Of that relaxation, 0.27 eV is the correction for the cell's size, mostly for the ions' polarisation beyond it. The motion and its forces are only those within the cell. By the forces that set off that motion, the phonons' mean energy is 53 meV, and so the Huang–Rhys factor is 19. That makes the band 0.54 eV wide at half its height in the cold, and 0.61 eV at 300 K. The two states' parabolas cross 0.48 eV up, which is the classical barrier to capture without light. Any error in HSE06's gap passes into these energies. This capture is at the level (−2/−3), 2.55 eV above the valence-band top and 2.35 eV below the conduction-band bottom. That isn't among the levels above, since the state at a charge of −2 misses being stable by 0.01 eV where it comes nearest. In that state the hole traps itself. 37% of its orbital is on one O, with 17% on one I and 16% on another O nearby. The first O's bond to I, of 1.79 Å, lengthens by 0.02 Å. Two other bonds of 2.61 to 2.64 Å, each between one I and one O, shorten by between 0.30 and 0.37 Å.", "At a charge of +3 at least one starting structure didn't settle, or rearranged the whole cell, and is left out. At a charge of −1 or above, the vacancy's holes can bond the anions around it in many ways. So further starting structures brought those anions together, or moved one towards the empty site. The most promising new structures, if any, were also relaxed in r²SCAN, and count where it finds them clearly lower. A still lower one isn't ruled out.", "With the Fermi level at the valence-band top, the formation energy is 7.79 eV at a charge of −2. By these runs that charge is never stable.", "With the Fermi level less than 1.46 eV below the conduction-band bottom its energy is below zero, so it would form until it had pushed the Fermi level back.", "The size correction reaches 2.4 eV, so the energy at a charge of −3 is less sure. Each charge's spin was chosen at a k-point that splits degenerate levels, and in PBEsol unless another came close there, so a higher one may be the true one. Only the nearest neighbours are listed, so longer bonds may be left out. HSE06 often makes so wide a gap too narrow, by a few tenths of an eV or, in the widest, by over 2 eV, so levels may lie further from one edge or both than is given, and one just inside the true gap may be missed. The edges' error also passes into the formation energies of charged states, and of those with a shallow or localised carrier."], "on_the_method": {"known_error": "This sort of defect wasn't checked systematically, but donors' levels deeper than 0.1 eV were 0.4 eV from measured ones on average, and anion vacancies' 0.6 eV; formation energies were 0.5 eV off for Schottky and Frenkel pairs, nearly all in halides, and a like calculation of neutral oxygen vacancies was 0.8 eV off."}}, "run_times": {"this_property": ["Our DFT code, r²SCAN single point (26 atoms, 45 k-points): 16 s on 4 vCPUs (AMD EPYC).", "Our DFT code, HSE06 single point with band energies (26 atoms, 16 k-points, bands at 2 k-points): 63 s on 16 vCPUs (AMD EPYC).", "Our DFT code, r²SCAN single point with band energies (26 atoms, 96 k-points, bands at 4 k-points): 23 s on 4 vCPUs (AMD EPYC).", "Our DFT code, r²SCAN DFPT Γ-point phonons, permittivity and Born charges with their ground state (26 atoms, 45 k-points, further k-points of its own for the field's response): 76 s on 16 vCPUs (AMD EPYC).", "pydefect, finite-size charge corrections, 64 runs: 2 to 4 s each on 4 vCPUs, summing to 2.6 min.", "Its runs, timed or not, include those on the perfect crystal, and any on an element, but not those behind its hull of competing phases."]}}